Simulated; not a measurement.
{"formula": "PbSnTe2", "space_group": "R-3m", "property": "surface energy and band edges", "of": {"face": "(1 0 -1 1)", "termination": "half a plane of Pb, with Te at 0.96 Å beneath it as cut"}, "method": {"name": "r²SCAN+rVV10 on a slab, with HSE06 for the band edges that are marked so", "program": "dft", "known_error": "In our tests on ten faces, ionisation energies were on average 0.4 eV off in HSE06 and 0.8 in r²SCAN, and up to 1.1 and 1.7 too low (MgO), and seven faces' affinities 0.3 and 0.4 eV off on average, and up to 0.9 and 1.2; the surface energy is untested."}, "notes": ["The cut leaves half of one plane on each side, and a face that ends in a whole plane can have very different values.", "The cut breaks 8.8 Pb–Te (3.24 Å) and 5.9 Sn–Te (3.17 Å) bonds per nm², for the two new faces together.", "The slab is bare and stoichiometric. A learned potential (PET-OMat) chose its cut and starting positions, from which r²SCAN+rVV10 relaxed it, with its middle held. A reconstruction may have been missed.", "The remaining notes are on the crystal's structure and ground state.", "Without spin–orbit coupling, the gap in r²SCAN+rVV10 of a compound of Pb, Bi or Po can be far wider than the real one, as it is in PbTe and Bi₂Te₃.", "With spin–orbit coupling a gap in r²SCAN+rVV10 is usually too narrow, so it needn't be nearer the real one than the gap without."], "caution": "Some of these results are doubtful; see the notes after them.", "structure": {"cell": {"a": 4.534, "c": 22.218}, "sites": [["Pb", "3a", 0, 0, 0], ["Sn", "3b", 0, 0, 0.5], ["Te", "6c", 0, 0, 0.2473]], "relaxed_in": "r²SCAN+rVV10", "starting_structure": "a calculated one from the Materials Project", "slab": {"atoms": 48, "thickness_A": 23.2, "surface_cell": {"a": 7.86, "b": 9.07, "gamma": 73.2}}}, "values": {"surface_energy_J_per_m2": 0.43, "ionisation_energy_eV": 4.22, "electron_affinity_eV": 3.7, "ionisation_energy_hse06_eV": 4.29, "electron_affinity_hse06_eV": 3.63, "gap_at_face_eV": 0.52, "tensile_surface_stress_averaged_over_directions_N_per_m": 0.0, "outer_atoms_move_out_from_slab_middle_A": {"Pb": -0.34}}, "ground_state": {"method": "r²SCAN+rVV10", "program": "dft", "energy_above_hull_meV_per_atom": 5, "magnetic_order": "none"}, "notes_on_the_results": {"notes": ["The values leave out spin–orbit coupling, which takes the crystal's gap from 0.52 to 0.00 eV, and can move both band edges. If it inverts the bands, the real face may have states that cross the gap.", "Another cut of this face gives 0.4 J/m²."]}, "run_times": {"this_property": ["The learned potential PET-OMat, first guess at the structure, which DFT may not use (4 atoms): 14 s on 4 vCPUs (AMD EPYC).", "The learned potential PET-OMat, screening and relaxations of candidate slabs, 3 runs (at most 128 atoms): from 17 s (1 face) to 92 s (13 faces) on 16 vCPUs, summing to 2.2 min.", "r²SCAN+rVV10 relaxation in a fixed cell (20 atoms, 15 k-points, cell with vacuum, 5 steps): 34 s on 4 vCPUs (AMD EPYC 9R45).", "r²SCAN+rVV10 relaxation in a fixed cell, 9 runs (cell with vacuum): from 13 s (24 atoms, 15 k-points, 5 steps) to 50 s (48 atoms, 9 k-points, 5 steps) on 16 vCPUs (AMD EPYC), summing to 3.9 min.", "r²SCAN+rVV10 single point, 7 runs: from 11 s (4 atoms, 308 k-points) to 43 s (20 atoms, 28 k-points, cell with vacuum) on 4 vCPUs, summing to 2.5 min.", "r²SCAN+rVV10 single point, 11 runs (cell with vacuum): from 13 s (24 atoms, 28 k-points) to 58 s (48 atoms, 16 k-points) on 16 vCPUs (AMD EPYC), summing to 4.3 min.", "r²SCAN+rVV10 single point with band energies, 5 runs (cell with vacuum): from 32 s (28 atoms, 28 k-points, bands at 18 k-points) to 94 s (48 atoms, 16 k-points, bands at 17 k-points) on 16 vCPUs (AMD EPYC), summing to 4.8 min.", "r²SCAN+rVV10 single point with band energies, 2 runs (4 atoms, bands at 1 k-point): 4 s (108 k-points) and 6 s (196 k-points) on 4 vCPUs (AMD EPYC).", "HSE06 single point with band energies (4 atoms, 108 k-points, bands at 1 k-point): 16 s on 16 vCPUs (AMD EPYC).", "HSE06 single point, 5 runs (cell with vacuum): from 7.0 min (16 atoms, 12 k-points) to 98 min (32 atoms, 6 k-points) on 16 vCPUs (AMD EPYC), summing to 3.4 h.", "Together these used 59 vCPU-hours.", "These runs were for 5 cuts of its faces together."]}}